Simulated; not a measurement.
{"material": "amorphous P₁₀Se₇₇S₁₃", "nominal_atomic_percent": {"P": 10.0, "S": 13.0, "Se": 77.0}, "how_its_cells_were_made": "A learned potential (a NEP) cooled 6 melts of about 100 atoms (starting temperature 1200 K) at 0.7 K/ps, under 0.3 GPa, and another, PET-MAD, annealed them. VASP, in r²SCAN+rVV10 without spin, then relaxed each glass's atoms and volume at 0 K. The melts were cooled under a load, which was chosen to bring six trial glasses near their measured densities. So fast a quench leaves more disorder than a real glass has, and the composition may really crystallise or unmix.", "cell": "Number 6 of 6. One cell's values scatter about the glass's.", "atoms_in_the_cell": {"P": 10, "S": 13, "Se": 77}, "structure": {"method": "A learned potential's quench, last relaxed in r²SCAN+rVV10 by our DFT code.", "cubic_cell_side_angstrom": 14.51, "positions_angstrom": {"P": [[0.99, 0.34, 9.59], [11.02, 4.1, 12.3], [13.59, 2.22, 11.85], [1.72, 6.85, 14.36], [5.31, 1.77, 1.82], [13.6, 4.6, 0.03], [9.92, 12.67, 4.84], [8.47, 4.52, 0.13], [4.09, 14.39, 2.21], [12.07, 13.74, 1.45]], "S": [[2.69, 0.76, 3.59], [11.56, 2.3, 11.28], [2.65, 10.32, 3.13], [10.43, 12.21, 6.65], [12.91, 9.42, 9.88], [14.11, 14.3, 1.43], [14.28, 7.67, 0.38], [0.77, 12.97, 8.63], [3.47, 12.06, 0.09], [3.31, 7.47, 0.76], [11.16, 5.59, 10.82], [7.84, 12.87, 4.74], [4.73, 13.43, 5.57]], "Se": [[2.92, 5.63, 4.94], [1.78, 10.86, 13.91], [8.31, 1.23, 6.78], [5.19, 7.86, 5.92], [6.85, 7.03, 10.6], [10.16, 5.48, 5.36], [2.44, 9.72, 8.53], [6.69, 9.32, 10.01], [2.84, 14.23, 0.34], [4.22, 12.66, 7.55], [8.35, 7.19, 12.39], [6.39, 3.74, 8.65], [5.4, 12.93, 12.22], [9.71, 5.15, 9.19], [1.35, 4.67, 0.34], [4.36, 4.0, 9.77], [9.5, 7.28, 1.98], [6.79, 4.2, 5.38], [6.1, 1.58, 14.21], [8.8, 9.74, 9.18], [4.7, 6.79, 7.92], [13.49, 8.55, 12.99], [1.49, 11.55, 11.68], [1.22, 7.03, 4.0], [11.13, 0.07, 4.58], [10.36, 11.67, 11.31], [1.76, 9.15, 4.8], [11.2, 11.77, 13.45], [10.8, 3.55, 7.88], [10.85, 0.9, 2.39], [14.22, 5.6, 7.06], [12.32, 10.31, 3.82], [7.34, 1.13, 2.66], [10.22, 11.12, 3.18], [8.0, 6.12, 6.11], [2.47, 7.41, 8.58], [0.07, 1.92, 8.14], [13.57, 13.25, 7.23], [4.14, 2.2, 13.04], [10.43, 5.76, 0.34], [7.07, 6.25, 14.14], [13.93, 0.05, 11.32], [6.33, 12.4, 8.62], [7.1, 12.86, 13.84], [13.86, 10.84, 2.13], [8.86, 3.49, 12.62], [5.47, 5.48, 2.24], [13.26, 4.02, 5.6], [12.24, 11.52, 9.85], [9.98, 1.4, 8.41], [7.32, 4.26, 3.13], [4.78, 10.76, 3.43], [6.6, 9.77, 6.25], [13.41, 7.79, 6.64], [8.71, 9.05, 6.85], [6.41, 13.98, 10.37], [1.95, 7.14, 12.12], [11.83, 8.21, 8.34], [6.28, 1.44, 7.89], [11.46, 14.15, 13.81], [3.34, 10.72, 10.45], [7.79, 10.59, 13.89], [2.97, 0.48, 10.21], [5.82, 9.5, 0.02], [3.68, 4.27, 3.21], [13.55, 2.29, 14.13], [7.39, 13.23, 2.59], [0.43, 3.55, 10.91], [14.2, 6.74, 11.64], [10.79, 7.22, 3.9], [0.11, 0.56, 6.19], [14.5, 3.84, 3.62], [12.7, 4.56, 2.13], [4.19, 1.08, 5.23], [6.02, 9.08, 2.33], [4.73, 4.27, 12.07], [0.41, 12.78, 2.87]]}}, "density": {"method": "The volume that VASP's r²SCAN+rVV10 gave after the learned potential's quench.", "known_error": "It was about 4% under the measured density in 32 chalcogenide glasses and films.", "g_per_cm3": 3.7}, "thermal_conductivity": {"method": "Calculated by the harmonic theory of Allen and Feldman, in r²SCAN+rVV10 without spin, by our plane-wave PAW DFT code. That relaxed the cell's atoms again at its volume, to 0.003 eV/Å, and found its force constants by perturbation theory, at 300 eV and Γ. They were interpolated to 4×4×4 wavevectors, with the long-ranged forces of the Born charges. A mode's diffusivity sums its couplings to the others by the heat flux, and we gave that sum's delta function a Gaussian's standard deviation of 0.4 meV, which is four spacings of the lower half of the modes. The modes have Bose–Einstein statistics, and the structure is frozen at every temperature. Anharmonicity, the long free paths of sound waves, any electrons' heat and a film's interfaces are left out.", "known_error": "It usually reads low, and it failed its check on changes. For about 35 chalcogenide glasses and films at room temperature, it gave a median of about 0.75 of the measured value, and 0.6 to 1.15 for eight in ten. Most bulk selenides read about 0.7, as did Ge₂Sb₂Te₅, the best-measured film, while one laboratory's films and two Te-rich glasses mostly read high. It followed the changes among bulk Ge–Ga–Se glasses, but among like tellurides it did worse than assuming none. Other temperatures are unchecked, and many such glasses soften or crystallise below 600 K.", "at_300_k_w_per_m_k": 0.123, "along_x_y_and_z_at_300_k_w_per_m_k": [0.103, 0.116, 0.152], "by_temperature_w_per_m_k": {"100 K": 0.115, "150 K": 0.12, "200 K": 0.122, "250 K": 0.123, "300 K": 0.123, "400 K": 0.124, "500 K": 0.124, "600 K": 0.125}}, "dielectric_response": {"method": "Perturbation theory in r²SCAN+rVV10 by our DFT code, on one shifted k-point, with the ions' part from the harmonic modes at Γ. One soft mode can dominate that part in a cell.", "known_error": "These weren't checked against measurements, and defect levels in a quenched cell's gap can inflate them. In 99 chalcogenide cells the electronic constant was a median 6% above that of a method in VASP, and the static one 9%.", "electronic_dielectric_constant": 6.6, "static_dielectric_constant": 7.87, "mean_born_charges_e": {"P": 1.6, "S": -0.77, "Se": -0.08}}, "run_times": ["r²SCAN+rVV10 relaxation, perturbation theory with a field and Allen–Feldman sums in our DFT code (100 atoms): 1,121 s on 16 vCPUs (AMD EPYC)."]}